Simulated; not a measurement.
{"formula": "Zr2PdCu3In2", "space_group": "P-4m2", "property": "electric field gradients and quadrupole couplings", "method": {"name": "r²SCAN", "program": "our DFT code", "known_error": "In our tests on 74 crystals, 83 quadrupole couplings of various elements lay typically 10% from the measured ones, and within 25% four times in five, though small ones can be far off."}, "notes": ["The gradients are for atoms at rest. Vzz is the tensor's principal value of largest size. A coupling is the size of eQVzz/h, for the isotope's tabulated quadrupole moment Q (Stone, IAEA, INDC(NDS)-0833, 2021). A site's number counts its element's sites in the structure's order.", "Spin–orbit coupling is left out, which can move the gradients at and beside In. In our tests it moved some heavy elements' by next to nothing, and Bi's in Bi₂Se₃ by over half.", "The gradient at Pd is what is left of large parts that cancel. In our repeats of gradients over 0.3 × 10²¹ V/m² that passed our other checks, our DFT code's and VASP's sizes differed by over a quarter at 3 of 36 sites of Pd and 12 of 55 of Pt."], "caution": "Some of these results are doubtful; see the notes after them.", "structure": {"cell": {"a": 4.553, "c": 6.444}, "sites": [["Zr", "2g", 0, 0.5, 0.2538], ["Pd", "1a", 0, 0, 0], ["Cu", "1b", 0.5, 0.5, 0], ["Cu", "1c", 0.5, 0.5, 0.5], ["Cu", "1d", 0, 0, 0.5], ["In", "2g", 0, 0.5, 0.7454]], "relaxed_in": "r²SCAN", "starting_structure": "a calculated one from the Open Quantum Materials Database"}, "values": {"sites": {"Zr": {"Vzz_1e21_V_per_m2": -2.08, "asymmetry": 1.0, "isotope": "91Zr", "quadrupole_coupling_size_MHz": 8.85, "highest_NQR_line_MHz": 2.34}, "Pd": {"Vzz_1e21_V_per_m2": -0.43, "asymmetry": 0.0, "isotope": "105Pd", "quadrupole_coupling_size_MHz": 6.83, "highest_NQR_line_MHz": 2.05}, "Cu1": {"Vzz_1e21_V_per_m2": 0.11, "asymmetry": 0.0, "Vzz_axis": "along c", "isotope": "63Cu", "quadrupole_coupling_size_MHz": 0.591, "highest_NQR_line_MHz": 0.295}, "Cu2": {"Vzz_1e21_V_per_m2": 0.05, "asymmetry": 0.0, "Vzz_axis": "along c", "isotope": "63Cu", "quadrupole_coupling_size_MHz": 0.281, "highest_NQR_line_MHz": 0.141}, "Cu3": {"Vzz_1e21_V_per_m2": -0.12, "asymmetry": 0.0, "Vzz_axis": "along c", "isotope": "63Cu", "quadrupole_coupling_size_MHz": 0.618, "highest_NQR_line_MHz": 0.309}, "In": {"Vzz_1e21_V_per_m2": -1.93, "asymmetry": 0.91, "isotope": "115In", "quadrupole_coupling_size_MHz": 36.0, "highest_NQR_line_MHz": 5.58}}}, "ground_state": {"method": "r²SCAN", "program": "our DFT code", "energy_above_hull_meV_per_atom": 0, "magnetic_order": "none"}, "notes_on_the_results": {"notes": ["At Cu1, a coarser mesh of k-points changes the gradient by 20%.", "At Cu2, a coarser mesh of k-points changes the gradient by 42%.", "At Cu3, a coarser mesh of k-points changes the gradient by 24%.", "By Löwdin's projections, Cu1's d orbitals hold 9.71 electrons, and dxy + dx²−y² − (dxz + dyz)/2 − dz² is 0.00, with z along the axis of Vzz; Cu2's d orbitals hold 9.69 electrons, and dxy + dx²−y² − (dxz + dyz)/2 − dz² is 0.00, with z along the axis of Vzz; Cu3's d orbitals hold 9.71 electrons, and dxy + dx²−y² − (dxz + dyz)/2 − dz² is 0.00, with z along the axis of Vzz. These counts move charge from anions to cations, so they compare only between sites with like neighbours, and to about 0.03 electron. A positive imbalance makes Vzz more positive, but uneven p orbitals, which aren't counted, often outweigh it.", "At Zr, Pd and In, a coarser mesh of k-points may change the gradient by up to a quarter, or by 0.04 × 10²¹ V/m² where it is small.", "Where the asymmetry is near 1, Vzz's sign and axis say little."]}, "run_times": {"this_property": ["Our DFT code, r²SCAN single point with electric field gradients (8 atoms, 2,916 k-points): 34 s on 16 vCPUs (AMD EPYC).", "Our DFT code, r²SCAN single point with electric field gradients (8 atoms, 1,372 k-points): 65 s on 4 vCPUs (AMD EPYC).", "Our DFT code, r²SCAN single point (8 atoms, 640 k-points): 46 s on 4 vCPUs (AMD EPYC).", "Together these used 16 vCPU-minutes."]}}